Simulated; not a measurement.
{"formula": "Ba2CoIr", "space_group": "R3m", "property": "electric field gradients and quadrupole couplings", "method": {"name": "r²SCAN+rVV10", "program": "dft", "known_error": "These runs use the DFT code's usual PAW data, as the ground state did."}, "notes": ["The gradients are for atoms at rest. Vzz is the tensor's principal value of largest size. A coupling is the size of eQVzz/h, for the isotope's tabulated quadrupole moment Q (Stone, IAEA, INDC(NDS)-0833, 2021). A site's number counts its element's sites in the structure's order.", "Spin–orbit coupling is left out, which can move the gradients at and beside Ir. In our tests it moved some heavy elements' by next to nothing, and Bi's in Bi₂Se₃ by over half.", "The gradients are those of the magnetic state, whose order, uneven filling of the orbitals or slight distortion can give a site a gradient or an asymmetry that the structure's symmetry forbids. Where it makes a site's atoms differ, the largest is given. An NQR line leaves out the hyperfine field of that order, which would split it.", "The remaining notes are on the crystal's structure and ground state.", "r²SCAN puts the magnetic metals Cr, Fe and Co too low in energy beside many of their compounds, so one that has been made can seem unstable, most of all where that element is among its competing phases.", "r²SCAN+rVV10 can give a metal moments that are too large, or that the real one lacks, and can choose the wrong order."], "caution": "Some of these results are doubtful; see the notes after them.", "values": {"sites": {"Ba1": {"Vzz_1e21_V_per_m2": -5.3, "asymmetry": 0.0, "isotope": "137Ba", "quadrupole_coupling_size_MHz": 30.2, "highest_NQR_line_MHz": 15.1}, "Ba2": {"Vzz_1e21_V_per_m2": -5.42, "asymmetry": 0.0, "isotope": "137Ba", "quadrupole_coupling_size_MHz": 30.9, "highest_NQR_line_MHz": 15.5}, "Co": {"Vzz_1e21_V_per_m2": 7.0, "asymmetry": 0.0, "isotope": "59Co", "quadrupole_coupling_size_MHz": 71.1, "highest_NQR_line_MHz": 15.2}, "Ir": {"Vzz_1e21_V_per_m2": 10.4, "asymmetry": 0.0, "Vzz_axis": "along c", "isotope": "191Ir", "quadrupole_coupling_size_MHz": 205, "highest_NQR_line_MHz": 102}}}, "structure": {"cell": {"a": 4.218, "c": 25.637}, "sites": [["Ba", "3a", 0, 0, 0], ["Ba", "3a", 0, 0, 0.1694], ["Co", "3a", 0, 0, 0.4179], ["Ir", "3a", 0, 0, 0.7515]], "relaxed_in": "r²SCAN+rVV10", "starting_structure": "a calculated one from the Alexandria database"}, "ground_state": {"method": "r²SCAN+rVV10", "program": "dft", "energy_above_hull_meV_per_atom": 106, "magnetic_order": "ferromagnetic"}, "notes_on_the_results": {"notes": ["By Löwdin's projections in the DFT code, Ir's d orbitals hold 8.14 electrons, and dxy + dx²−y² − (dxz + dyz)/2 − dz² is −0.12, with z along the axis of Vzz. These counts move charge from anions to cations, so they compare only between sites with like neighbours, and to about 0.03 electron. A positive imbalance makes Vzz more positive, but uneven p orbitals, which aren't counted, often outweigh it.", "The gradient at Ir is less sure than the known error says.", "At Ba1, Ba2 and Co, a coarser mesh of k-points may change the gradient by up to a quarter, or by 0.04 × 10²¹ V/m² where it is small."]}, "run_times": {"this_property": ["r²SCAN+rVV10 single point with electric field gradients (4 atoms, 10,584 k-points, spin-polarised): 4.5 min on 16 vCPUs (Intel Xeon).", "r²SCAN+rVV10 single point with electric field gradients on a coarser k-mesh as a check (4 atoms, 3,200 k-points, spin-polarised): 3.6 min on 4 vCPUs (Intel Xeon).", "r²SCAN+rVV10 single point (4 atoms, 2,000 k-points, spin-polarised): 62 s on 16 vCPUs (Intel Xeon).", "Together these used 1.7 vCPU-hours."]}}